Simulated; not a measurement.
{"formula": "BaSr2Np3N8", "space_group": "R3m", "property": "refractive index and optical absorption", "method": {"name": "r²SCAN by independent particles, moved to HSE06's gap, without excitons, local fields, phonons or spin–orbit coupling", "program": "dft", "known_error": "We have no test on magnets, and in our tests on 54 other crystals with direct gaps over 1.2 eV, it missed the refractive index measured below the gap by 3% on average."}, "notes": ["In a magnet one shift for all transitions is crude, and those within an ion's own shell, which colour many such crystals, are missing. With Np, spin–orbit coupling could lower the edge by anything from almost nothing to about 1.2 eV, and no value from this spectrum is corrected for that. If p, d or f levels of Np form a band edge, spin–orbit coupling mixes them, which can brighten a weak or forbidden transition, though not one that parity forbids, and can shrink the spread between polarisations. r²SCAN misplaces the f levels of Np, so the transitions from or to them are unreliable.", "Spin–orbit coupling, which is left out, splits a partly filled f shell, and may change the gap and this spectrum markedly.", "The onsets share the error of HSE06's gap. We have no test on such magnets, and in our tests on four magnetic dioxides of actinides HSE06 missed the measured gap by 0.3 eV on average.", "Coordinates of k are in the reciprocal axes of the conventional cell.", "The remaining notes are on the crystal's structure and ground state.", "A partly filled 5f shell has several states in r²SCAN, and a calculation can end in one that is up to 0.1 eV per atom above the lowest, with another gap and another ranking of the magnetic orders.", "The ground state's moments on neptunium are the spins alone, without the orbital moments that spin–orbit coupling brings. The real moments on neptunium, and their order, may be quite different, or they may vanish.", "r²SCAN puts the filled 5f levels of neptunium too high and the empty ones too low, so the real gap may be much wider than r²SCAN's.", "With spin–orbit coupling a gap in r²SCAN is usually too narrow, so it needn't be nearer the real one than the gap without.", "r²SCAN can choose the wrong magnetic order, or give one to a crystal that really has none."], "caution": "Some of these results are doubtful; see the notes after them.", "values": {"refractive_index_at_long_wavelengths": 2.72, "electronic_permittivity": 7.39, "refractive_index_at_589_nm": 3.13, "refractive_index_at_589_nm_by_polarisation": {"across c": 3.39, "along c": 2.54}, "birefringence_at_long_wavelengths": 0.518, "birefringence_at_589_nm": 0.861, "abbe_number": null, "onset_of_direct_absorption_at_1_per_μm_eV": 2.14, "onset_above_band_gap_eV": 0.22, "onset_of_direct_absorption_at_10_per_μm_eV": 2.61, "direct_absorption_at_589_nm_per_μm": 0.84, "efficiency_of_an_ideal_solar_cell_0.5_μm_thick_by_direct_absorption_percent": 18.3}, "structure": {"cell": {"a": 6.977, "c": 17.875}, "sites": [["Ba", "3a", 0, 0, 0], ["Sr", "3a", 0, 0, 0.2306], ["Sr", "3a", 0, 0, 0.6175], ["Np", "9b", 0.167, 0.833, 0.4513], ["N", "3a", 0, 0, 0.3899], ["N", "3a", 0, 0, 0.8435], ["N", "9b", 0.138, 0.862, 0.7267], ["N", "9b", 0.1918, 0.8082, 0.1763]], "relaxed_in": "r²SCAN", "starting_structure": "a calculated one from the Alexandria database"}, "ground_state": {"method": "r²SCAN", "program": "dft", "energy_above_hull_meV_per_atom": 22, "magnetic_order": "ferrimagnetic", "kind_of_order_is_decided_in_this_method": false}, "notes_on_the_results": {"notes": ["Every transition is moved up by 0.79 eV, which makes the least direct gap 1.94 eV, as in HSE06. The band gap in HSE06 is 1.92 eV, and without phonons nothing is absorbed between the two.", "The transition across r²SCAN's least direct gap, at the zone-boundary point k = (0.5, 0, 0.5), is forbidden or nearly so: its Kane energy 2|p|²/m is under 0.01 eV. The first transition at that point whose mean Kane energy is 1 eV or more lies 2.58 eV higher.", "Some polarisation reaches 1 per μm at 2.03 eV, and at 2.46 eV all of them do, a spread of 0.42 eV. By axis, it is first reached at 2.09 eV across c and 2.46 eV along c.", "Up to 9 eV, the mean ε₂, smoothed by 0.1 eV, has peaks of 7.4 at 3.4 eV and 7.9 at 5.4 eV.", "Light of 589 nm lies above the direct gap, so the index there is the real part of a complex one, which we haven't tested and which can change fast with the wavelength. The mean index rises by 0.4996 from 656 to 486 nm, for an Abbe number of 4.3, which doesn't count, since the crystal absorbs at or near those wavelengths.", "Sunlight (AM1.5G) offers 16.5 mA/cm² above the band gap of 1.92 eV, of which a film 500 nm thick on a mirror, with no reflection at its front, absorbs 12.3. With only the radiative loss of a perfect absorber with that gap, a film's efficiency would be 18.3%.", "The order of its spins splits polarisations that the given structure makes alike, so the spread of the onsets is unsure, and the birefringence may owe something to that order.", "The remaining notes are on the crystal's structure and ground state.", "The magnetic order is undecided, since the lowest states are too close to rank with confidence."]}, "run_times": {"this_property": ["HSE06 single point with band energies, 2 runs (14 atoms, 3×3×3 k-mesh, bands at 6 k-points, spin-polarised): 3.2 to 4.1 min each on 16 vCPUs.", "PBEsol+U single point, 2 runs (14 atoms, 16 k-points, spin-polarised): 13 to 50 s each on 4 vCPUs.", "PBEsol+U search for the lowest filling of the orbitals (14 atoms, 16 k-points, spin-polarised, light settings): 48 s on 4 vCPUs (Intel Xeon).", "r²SCAN single point with independent-particle optics, 2 runs (14 atoms, 196 k-points, spin-polarised): 69 s (1 k-point for the optics, 71 empty bands) and 13 min (102 empty bands, k·p interpolation between the k-points) on 16 vCPUs.", "Together these used 5.9 vCPU-hours."]}}